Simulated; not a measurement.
{"formula": "ScO(OH)", "space_group": "Pnma", "property": "refractive index and optical absorption", "method": {"name": "r²SCAN by independent particles, moved to HSE06's gap, without excitons, local fields, phonons or spin–orbit coupling", "program": "dft", "known_error": "In our tests on 54 crystals with direct gaps over 1.2 eV, it missed the refractive index measured below the gap by 3% on average, while Abbe numbers were about a quarter too high, and absorption near the edge was often only half the measured."}, "notes": ["The onsets share the error of HSE06's gap. In our tests on 19 crystals other than halides to which it gave over 6 eV, HSE06 missed the measured gap, mostly an edge of absorption, by 0.65 eV on average, and was usually too narrow.", "The remaining notes are on the crystal's structure and ground state.", "The gap in r²SCAN is typically 20 to 30% too narrow, by our tests."], "structure": {"cell": {"a": 10.304, "b": 3.213, "c": 4.781}, "sites": [["Sc", "4c", 0.1456, 0.25, 0.0681], ["O", "4c", 0.3046, 0.25, 0.8108], ["O", "4c", 0.4416, 0.25, 0.3084], ["H", "4c", 0.4111, 0.25, 0.1138]], "relaxed_in": "r²SCAN", "starting_structure": "a calculated one from the Materials Project"}, "values": {"refractive_index_at_long_wavelengths": 1.84, "electronic_permittivity": 3.39, "refractive_index_at_589_nm": 1.87, "refractive_index_at_589_nm_by_polarisation": {"along a": 1.84, "along b": 1.89, "along c": 1.86}, "birefringence_at_long_wavelengths": 0.047, "birefringence_at_589_nm": 0.05, "abbe_number": 47, "onset_of_direct_absorption_at_1_per_μm_eV": 6.84, "onset_above_band_gap_eV": 0.3, "onset_of_direct_absorption_at_10_per_μm_eV": 7.1, "direct_absorption_at_589_nm_per_μm": 0, "efficiency_of_an_ideal_solar_cell_0.5_μm_thick_by_direct_absorption_percent": 0.0}, "ground_state": {"method": "r²SCAN", "program": "dft", "energy_above_hull_meV_per_atom": 0, "magnetic_order": "none"}, "notes_on_the_results": {"notes": ["Every transition is moved up by 1.33 eV, which makes the least direct gap 6.59 eV, as in HSE06. The band gap in HSE06 is 6.54 eV, and without phonons nothing is absorbed between the two.", "The transition across r²SCAN's least direct gap, at Γ, is weak: its Kane energy 2|p|²/m is 0.06 eV, as a mean over polarisations (0.00 along a, 0.00 along b and 0.18 along c). The first transition at that point whose mean Kane energy is 1 eV or more lies 0.64 eV higher.", "Some polarisation reaches 1 per μm at 6.75 eV, and at 6.99 eV all of them do, a spread of 0.24 eV. By axis, it is first reached at 6.75 eV along a, 6.99 eV along b and 6.88 eV along c.", "Up to 14 eV, the mean ε₂, smoothed by 0.1 eV, has peaks of 5.9 at 7.6 eV, 4.6 at 9.3 eV and 5.7 at 10.6 eV."]}, "run_times": {"this_property": ["HSE06 single point with band energies (16 atoms, 32 k-points, bands at 6 k-points): 10 s on 16 vCPUs (AMD EPYC).", "r²SCAN single point with independent-particle optics (16 atoms, 96 k-points, 48-point k-mesh for the optics, 108 bands, k·p interpolation between the k-points): 35 s on 4 vCPUs (AMD EPYC).", "r²SCAN single point with independent-particle optics (16 atoms, 96 k-points, 1 k-point for the optics, 47 empty bands): 11 s on 4 vCPUs (AMD EPYC).", "Together these used 5.7 vCPU-minutes."]}}